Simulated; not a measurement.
{"series": "Ga adatoms on Ge(100), with different endings", "what_changes": "the surface's ending", "about": "These values are gathered from the members' own records, and the series may have further members that aren't given here. A pair of members is compared in the methods that have both. The methods disagree on it if two put it in opposite orders, each by more than any stated margin, and it's otherwise too close to tell if one is within that margin. Signs are counted likewise. A percentage is null where the mean size is within the margin. Agreement between methods doesn't show that they're right.", "quantities": [{"quantity": "barrier for hopping, in the easiest direction, in eV", "methods_and_checks": ["Plane-wave PAW in the DFT code. Sites and paths were searched on a learned potential that was corrected to each member's first method, and were converged in every semilocal one, while any hybrid's values are single points. A barrier for hopping is the highest saddle on the lowest route that was found from the adatom's lowest site to a copy of it, less that site's energy. On flat faces, mostly of metals, r²SCAN+rVV10's barriers have a median error of 26% against 87 measurements, which misses our mark of 20%. Only 9 of them weren't on metals."], "members": [{"member": "Ge(100)-(2×1), with one H on each dimer atom", "note": "Its own record lists a doubt. The search's lowest site opens no bond of the surface's caps. A separate start, with the atom inside one of the surface's bonds to H, ended with one Ge–H bond open, 0.59 eV higher in r²SCAN+rVV10. That is only a local minimum, and the search itself converged a lower one with such a bond open, 0.07 eV above its lowest site.", "r²SCAN+rVV10": 1.024, "HSE06": 1.109}, {"member": "bare Ge(100), with buckled dimers (p(2×2))", "note": "Its own record lists a doubt.", "r²SCAN+rVV10": 0.28, "rev-vdW-DF2": 0.287, "PBEsol": 0.367, "HSE06": 0.221}], "agreement": {"margin": 0.02, "all methods": {"on_each_member's_sign": {"agree": 2, "disagree": 0}, "on_each_pair's_order": {"agree": 1, "disagree": 0}}, "HSE06 against r²SCAN+rVV10": {"on_each_member's_sign": {"agree": 2, "disagree": 0}, "on_each_pair's_order": {"agree": 1, "disagree": 0}, "mean_difference": 0.013, "mean_absolute_difference_as_percent_of_the_mean_size": 11.0, "mean_absolute_difference_in_changes_between_members_as_percent_of_their_mean_size": 19.4}}}, {"quantity": "adsorption energy, in eV", "methods_and_checks": ["Plane-wave PAW in the DFT code. Sites and paths were searched on a learned potential that was corrected to each member's first method, and were converged in every semilocal one, while any hybrid's values are single points. An adsorption energy is from the clean slab and the free atom, and is negative where the atom binds. Against 26 measured adsorption energies of metal atoms, nearly all on metals, r²SCAN+rVV10's median error is 26% (0.53 eV; always guessing the measured median gives 15%), and it binds too strongly in 21. That misses our mark of 10%."], "members": [{"member": "Ge(100)-(2×1), with one H on each dimer atom", "note": "Its own record lists a doubt. The search's lowest site opens no bond of the surface's caps. A separate start, with the atom inside one of the surface's bonds to H, ended with one Ge–H bond open, 0.59 eV higher in r²SCAN+rVV10. That is only a local minimum, and the search itself converged a lower one with such a bond open, 0.07 eV above its lowest site.", "r²SCAN+rVV10": -1.726, "rev-vdW-DF2": -1.555, "PBEsol": -1.651, "HSE06+D3(BJ)": -1.717}, {"member": "bare Ge(100), with buckled dimers (p(2×2))", "note": "Its own record lists a doubt.", "r²SCAN+rVV10": -2.645, "rev-vdW-DF2": -2.476, "PBEsol": -2.768, "HSE06+D3(BJ)": -2.473}], "agreement": {"margin": 0.02, "all methods": {"on_each_member's_sign": {"agree": 2, "disagree": 0}, "on_each_pair's_order": {"agree": 1, "disagree": 0}}, "rev-vdW-DF2 against r²SCAN+rVV10": {"on_each_member's_sign": {"agree": 2, "disagree": 0}, "on_each_pair's_order": {"agree": 1, "disagree": 0}, "mean_difference": 0.17, "mean_absolute_difference_as_percent_of_the_mean_size": 7.8, "mean_absolute_difference_in_changes_between_members_as_percent_of_their_mean_size": 0.2}, "PBEsol against r²SCAN+rVV10": {"on_each_member's_sign": {"agree": 2, "disagree": 0}, "on_each_pair's_order": {"agree": 1, "disagree": 0}, "mean_difference": -0.024, "mean_absolute_difference_as_percent_of_the_mean_size": 4.5, "mean_absolute_difference_in_changes_between_members_as_percent_of_their_mean_size": 21.5}, "HSE06+D3(BJ) against r²SCAN+rVV10": {"on_each_member's_sign": {"agree": 2, "disagree": 0}, "on_each_pair's_order": {"agree": 1, "disagree": 0}, "mean_difference": 0.0905, "mean_absolute_difference_as_percent_of_the_mean_size": 4.1, "mean_absolute_difference_in_changes_between_members_as_percent_of_their_mean_size": 17.7}}}]}